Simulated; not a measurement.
{"formula": "Li3PrBi2", "space_group": "P-3m1", "property": "plasma frequency and Fermi velocity", "method": {"name": "r²SCAN", "program": "Our DFT code and BoltzTraP2 26.3.1", "known_error": "In our tests on 28 metals, its plasma frequencies missed the measured ones by 13% in the median and were mostly too high, most of all in the magnets Fe and FeSn, at 1.7 and 2.6 times the measured."}, "notes": ["BoltzTraP2 interpolated the bands from 415 irreducible k-points. The sums over the Fermi surface are at 300 K, without spin–orbit coupling. The plasma frequency is Drude's, unscreened. All electrons are taken to have one mean free path λ, which isn't calculated. Correlations that make electrons heavier are left out.", "The remaining notes are on the crystal's structure and ground state.", "Pr is calculated as trivalent, with its 4f electrons held in the core, so their moment and levels are left out. Its PAW file is pslibrary's, regenerated with an added f projector that was set by agreement with VASP.", "The ground state's values with spin–orbit coupling are our DFT code's without it, plus the changes that VASP finds in r²SCAN, since our DFT code can't add it with our PAW files that hold 4f electrons in the core."], "caution": "Some of these results are doubtful; see the notes after them.", "structure": {"cell": {"a": 4.703, "c": 7.523}, "sites": [["Li", "1a", 0, 0, 0], ["Li", "2d", "1/3", "2/3", 0.1453], ["Pr", "1b", 0, 0, 0.5], ["Bi", "2d", "1/3", "2/3", 0.7555]], "relaxed_in": "r²SCAN", "starting_structure": "a measured one from the Crystallography Open Database"}, "values": {"plasma_frequency_eV": 0.53, "rms_fermi_velocity_1e5_m_per_s": 3.15, "resistivity_times_mean_free_path_1e-16_ohm_m2": 594, "lowest_plasma_frequency_eV": 0.42, "highest_plasma_frequency_eV": 0.7, "resistivity_times_mean_free_path_along_best_axis_1e-16_ohm_m2": 406, "resistivity_times_mean_free_path_along_worst_axis_1e-16_ohm_m2": 774}, "ground_state": {"method": "r²SCAN", "program": "our DFT code", "energy_above_hull_meV_per_atom": 0, "magnetic_order_without_4f_moments": "none"}, "notes_on_the_results": {"notes": ["The plasma frequency is 0.42 eV in the ab plane and 0.70 along c, with a root mean square of 0.53.", "The resistivity times λ is 774 × 10⁻¹⁶ Ω m² in the ab plane and 406 along c, with a harmonic mean of 594.", "In this method it has few carriers, whose number rests on a slight overlap of the bands, so these figures are only rough.", "The remaining notes are on the crystal's structure and ground state.", "The ground state's bands, in r²SCAN, touch or overlap only slightly, and that functional can close a real gap."]}, "run_times": {"this_property": ["Our DFT code, r²SCAN single point with band energies, 2 runs (6 atoms, 450 k-points): 10 s (bands at 72 k-points) and 11 s (bands at 173 k-points) on 4 vCPUs (AMD EPYC).", "Our DFT code, r²SCAN single point with band energies, 3 runs (6 atoms, 450 k-points): from 8 s to 9 s (both of those: bands at 320 k-points) on 16 vCPUs (AMD EPYC), summing to 26 s.", "BoltzTraP2, band interpolation and Boltzmann transport, 3 runs (6 atoms, 4 bands): from 3 s (72 irreducible k-points) to 5 s (415 irreducible k-points) on 4 vCPUs (AMD EPYC), summing to 12 s.", "Together these used 9.1 vCPU-minutes."]}}